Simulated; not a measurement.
{"formula": "CaLaTiO4", "space_group": "Aem2", "property": "effective masses", "method": {"name": "r²SCAN+U without spin–orbit coupling or phonons, as the bare bands' conductivity masses, averaged over each edge's carriers at 300 K", "program": "The DFT code and BoltzTraP2 26.3.1"}, "notes": ["A carrier's mass is the harmonic mean over directions.", "The distance to the next band is the least at one k-point, among the states within 0.1 eV of the edge.", "The moments are held in their order, which a real crystal may have lost at 300 K. Another order, even of nearly the same energy, can halve or double a heavy mass.", "These masses can depend strongly on the U, and with the same U two codes differed by a quarter in one of our tests. Real carriers in such a crystal may hop as small polarons, which are left out.", "The remaining notes are on the crystal's structure and ground state.", "r²SCAN+U can choose the wrong magnetic order, or give one to a crystal that really has none.", "A U can give moments to a compound with one d electron that really has none, as it does the metal SrVO₃, and VO₂, whose ions really pair.", "With a U, an order of the d orbitals can distort a crystal far more than it really does."], "caution": "Some of these results are doubtful; see the notes after them.", "structure": {"cell": {"a": 5.577, "b": 5.606, "c": 12.089}, "sites": [["Ca", "4c", 0.2267, 0.25, 0], ["La", "4c", 0.2657, 0.25, 0.2859], ["Ti", "4c", 0.2523, 0.25, 0.6361], ["O", "4a", 0, 0, 0.1609], ["O", "4b", 0.5, 0, 0.1214], ["O", "4c", 0.1869, 0.25, 0.4692], ["O", "4c", 0.3046, 0.25, 0.8144]], "relaxed_in": "r²SCAN+U (U = 1.4 eV on Ti)", "starting_structure": "a calculated one from the Alexandria database"}, "values": {"electron_mass_mₑ": 1.9, "electron_masses_by_direction_mₑ": {"along c": 1.4, "along b": 1.9, "along a": 2.6}, "electron_density_of_states_mass_mₑ": 2.6, "effective_density_of_conduction_states_at_300_K_per_cm3": 1e+20, "distance_to_the_next_conduction_band_of_its_spin_eV": 0.09, "hole_mass_mₑ": 4.6, "hole_masses_by_direction_mₑ": {"along b": 2.7, "along c": 4.9, "along a": 13}, "hole_density_of_states_mass_mₑ": 7.5, "effective_density_of_valence_states_at_300_K_per_cm3": 5.1e+20, "distance_to_the_next_valence_band_of_its_spin_eV": 0.0}, "ground_state": {"method": "r²SCAN+U", "program": "dft", "energy_above_hull_meV_per_atom": 77, "magnetic_order": "antiferromagnetic"}, "notes_on_the_results": {"notes": ["The gap of these bands, 0.90 eV, is well under HSE06's, 1.73, but HSE06 can overstate the gaps of such compounds, so either may be the nearer.", "The magnetic cell is twice as large as the crystal's primitive cell. That folds the bands, so the next band can be the same one, brought from another wavevector.", "The remaining notes are on the crystal's structure and ground state.", "The crystal's relaxation began in space group I4mm with 7 atoms in the primitive cell, and didn't keep that symmetry.", "The pattern of the opposed spins is in doubt, since the order that was lowest in rougher runs seems to lack a change of structure by which the ground state gained.", "Against the structure on which the magnetic orders were first compared, the lowest one's relaxation strains the crystal by up to 2.9% and shifts atoms by up to 0.34 Å."], "on_the_method": {"known_error": "We have no test on magnets or on bands as narrow as its holes', whose masses depend strongly on the functional and the U, and whose real carriers often hop as small polarons."}}, "run_times": {"this_property": ["r²SCAN+U single point with band energies, 6 runs (28 atoms, 288 k-points, spin-polarised): from 47 s (bands at 1 k-point) to 4.4 min (bands at 320 k-points) on 16 vCPUs (AMD EPYC), summing to 17 min.", "BoltzTraP2, band interpolation and Boltzmann transport (28 atoms, 12 bands, 435 irreducible k-points): 7 s on 4 vCPUs (AMD EPYC).", "Together these used 4.6 vCPU-hours."]}}